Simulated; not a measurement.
{"formula": "TlS2O6F2", "space_group": "P-3", "property": "band gap", "method": {"name": "HSE06, without phonons or spin–orbit coupling", "program": "dft", "known_error": "We have no test on such magnets, and in our tests on 44 magnetic insulators of 3d metals HSE06 missed the measured gap by 0.7 eV on average."}, "notes": ["Whether the gap is direct is judged in the zone of the magnetic cell, which is twice as large as the crystal's primitive cell and folds its bands.", "Spin–orbit coupling, which is left out, may narrow this gap.", "In our tests on 202 insulators with thallium, it took 0.15 eV off the gap in the median, and up to 1.0.", "HSE06 with spin–orbit coupling isn't set up here for magnets.", "The remaining notes are on the crystal's structure and ground state.", "r²SCAN+rVV10 can choose the wrong magnetic order, or give one to a crystal that really has none."], "caution": "The crystal's structure or ground state is in some doubt; see the notes after the results.", "structure": {"cell": {"a": 5.242, "c": 7.159}, "sites": [["Tl", "1a", 0, 0, 0], ["S", "2d", "1/3", "2/3", 0.2485], ["O", "6g", 0.0535, 0.4101, 0.1999], ["F", "2d", "1/3", "2/3", 0.4665]], "relaxed_in": "r²SCAN+rVV10", "starting_structure": "a calculated one from the Alexandria database"}, "values": {"band_gap_eV": 1.36, "gap_type": "indirect, but nearly direct", "least_direct_gap_eV": 1.39, "band_gap_with_spin_orbit_eV": null, "sizes_of_the_largest_moments_within_atomic_spheres_μB": {"Tl": 0.3}}, "ground_state": {"method": "r²SCAN+rVV10", "program": "dft", "energy_above_hull_meV_per_atom": 52, "band_gap_eV": 0.55, "band_gap_with_spin_orbit_eV": 0.56, "magnetic_order": "antiferromagnetic", "kind_of_order_is_decided_in_this_method": false}, "notes_on_the_results": {"notes": ["The remaining notes are on the crystal's structure and ground state.", "The crystal's relaxation moved far from the starting structure.", "The magnetic order is undecided, since the lowest states are too close to rank with confidence.", "The gap depends on the order: in r²SCAN+rVV10 and on the same k-points, another state, with a net moment of 1.0 μB per formula unit, has a gap that is 0.11 eV narrower.", "By the formula's charges, its Tl has a partly filled s shell, so in the real crystal those ions may split into two valences, and have no moments. In our tests the lowest forms of BaBiO₃, SrBiO₃ and BiO₂ had two Bi sites and no moments."]}, "run_times": {"this_property": ["HSE06 single point with band energies (22 atoms, 32 k-points, bands at 3 k-points, spin-polarised): 68 s on 16 vCPUs (Intel Xeon)."]}}